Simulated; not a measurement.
{"formula": "Zn4P6N12S", "space_group": "I-43m", "property": "point defect", "of": {"defect": "O on N's site"}, "method": {"name": "HSE06 supercell at one k-point, with the atoms held where r²SCAN left them after a search in PBEsol, and corrected for its size", "program": "VASP 6.6.1, with our DFT code for the band gap and the permittivities, and pydefect 0.10.1 for the correction"}, "notes": ["Charges from +1 to −1 were calculated, in a supercell of 92 atoms whose images lie 11.6 Å apart. There, at one mean-value k-point, away from Γ, VASP relaxed eleven defect structures with PBEsol, and then, with r²SCAN, the best at each charge that the defect held. A relaxation stops, often at its first step in the second functional, once it is predicted to gain under 4 meV more in the first or 8 meV in the second, and that gain is counted. One that runs out of steps may have up to 50 meV left. The size correction (after Kumagai and Oba) uses a static permittivity of 8.1.", "Only the nearest neighbours are listed, so longer bonds may be left out.", "The remaining notes are on the crystal's structure and ground state.", "The gap in r²SCAN is typically 20 to 30% too narrow, by our tests."], "caution": "Some of these results are doubtful; see the notes after them.", "structure": {"cell": {"a": 8.176}, "sites": [["Zn", "8c", 0.1658, 0.1658, 0.1658], ["P", "12d", 0.25, 0.5, 0], ["N", "24g", 0.1401, 0.1401, 0.41], ["S", "2a", 0, 0, 0]], "relaxed_in": "r²SCAN", "starting_structure": "a calculated one from the Materials Project"}, "values": {"host_band_gap_eV": 5.83, "stable_charges": [1, -1], "transition_levels": [{"charges": "+1/-1", "above_valence_band_eV": 4.1, "below_conduction_band_eV": 1.73}]}, "ground_state": {"method": "r²SCAN", "program": "our DFT code", "energy_above_hull_meV_per_atom": 0, "magnetic_order": "none"}, "notes_on_the_results": {"notes": ["VASP then ran HSE06 on three of the defect's structures and on the perfect cell, with the atoms held. Those are the states that were stable in r²SCAN or might become so, and the hybrid hasn't tested any other charge. The valence-band top is the perfect cell's highest level, moved by r²SCAN's step from its k-point to the true top, and the gap of 5.8 eV is HSE06's by our DFT code.", "As the Fermi level rises through the gap, the defect's charge goes from +1 to −1. (+1/−1) lies 4.10 eV above the valence-band top and 1.73 eV below the conduction-band bottom. It takes more than one electron at once (negative U), and there the charge 0 lies 0.65 eV higher.", "Counting from the valence-band top, the study from r²SCAN's energies, in the same gap, has (+1/−1) at 4.07 eV.", "At a charge of +1, it has 2 P at 1.66 Å, where N had 2 P at 1.63 Å and 1 Zn at 2.02 Å (of which 1 Zn is now 2.37 Å away). At a charge of −1, it has 1 P at 1.51 Å and 1 Zn at 1.95 Å, where N had 2 P at 1.63 Å and 1 Zn at 2.02 Å (of which 1 P is now 2.93 Å away), and one P atom has moved 1.1 Å away from the defect's site.", "HSE06 often makes so wide a gap too narrow, by a few tenths of an eV or, in the widest, by over 2 eV, so levels may lie further from one edge or both than is given, and one just inside the true gap may be missed."], "on_the_method": {"known_error": "Twenty donors' levels were 0.13 eV from measured ones on average, but the eight deeper than 0.1 eV were 0.3 off and the worst 1.2."}}, "run_times": {"this_property": ["Our DFT code, r²SCAN single point (23 atoms, 32 k-points): 10 s on 4 vCPUs (AMD EPYC).", "Our DFT code, HSE06 single point with band energies (23 atoms, 3×3×3 k-mesh, bands at 4 k-points): 62 s on 16 vCPUs (AMD EPYC).", "Our DFT code, r²SCAN single point with band energies (23 atoms, 4×4×4 k-mesh, bands at 4 k-points): 13 s on 4 vCPUs (AMD EPYC).", "Our DFT code, r²SCAN DFPT Γ-point phonons, permittivity and Born charges with their ground state (23 atoms, 32 k-points, further k-points of its own for the field's response): 43 s on 16 vCPUs (AMD EPYC).", "pydefect, finite-size charge corrections, 12 runs: 2 s each on 4 vCPUs, summing to 24 s.", "Its runs, timed or not, include those on the perfect crystal, and the semilocal search for the defect's structures."]}}